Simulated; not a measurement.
{"formula": "Ba2Sr2Pd", "space_group": "P4/mmm", "property": "orbital make-up of the electronic states", "method": {"name": "r²SCAN, with Löwdin's projections of the states", "program": "our DFT code", "known_error": "In our tests on 61 crystals, our DFT code and VASP agreed within 0.05 eV on a centre and 1 point on a share nine times in ten, but another choice of orbitals often changes a share by 10 to 60% of itself, and typically moves a centre by 0.1 eV, or by 0.3 for an early metal's d and 0.7 for a metal's p."}, "notes": ["Our DFT code projects the states on free atoms' orbitals, made orthogonal by Löwdin's method, and our own script averages over energy, so counts and shares are approximate.", "A shell's centre is the mean energy of the middle 80% of its filled states, over all its element's atoms, and its marks are the means around their 10% and 90% points. Its count includes its share of the bonds, so a formally empty shell has one too.", "Energies are from the Fermi level, and states are counted down to −12 eV, or −17 for Ba 5p. A shell may have gaps between its marks, so its centre is a mean and needn't be a level. Weight in a distant band can pull a mark far out, and the centre too.", "Densities of states are of both spins, and are converged to about 5%, except beside narrow peaks and in dips. Those at the Fermi level are averaged over about 0.1 eV, so beside a steep edge they take in its tail.", "The rest of the states lies in shells that aren't named, such as most elements' outer s, or in no orbital, as between the atoms. Most metals' empty p shells aren't projected on, so their neighbours' counts and shares take in part of that weight.", "The empty d shells of Ba and Sr are projected on for the shares, and not for the counts.", "The d shells of Ba and Sr are wide enough to take in part of the neighbours' states, so their weight at the Fermi level can be too high.", "These states are calculated without spin–orbit coupling, which would split Ba 5p."], "structure": {"cell": {"a": 6.351, "c": 6.206}, "sites": [["Ba", "2e", 0, 0.5, 0.5], ["Sr", "1a", 0, 0, 0], ["Sr", "1c", 0.5, 0.5, 0], ["Pd", "1b", 0, 0, 0.5]], "relaxed_in": "r²SCAN", "starting_structure": "a calculated one from the Alexandria database"}, "values": {"filled_shells": {"Ba 5p": {"electrons_per_atom": 6.0, "centre_eV": -14.28, "lower_mark_eV": -14.4, "upper_mark_eV": -14.1}, "Pd 4d": {"electrons_per_atom": 9.7, "centre_eV": -2.84, "lower_mark_eV": -3.0, "upper_mark_eV": -2.6}}, "states_at_the_fermi_level_per_eV_per_atom": 0.78, "mean_states_per_eV_per_atom_in_ranges_from_the_fermi_level": {"−1.5 to 0 eV": 0.67, "−0.3 to 0 eV": 0.9, "0 to 0.3 eV": 0.54, "0 to 1.5 eV": 1.48}, "shares_at_the_fermi_level_percent": {"Ba 5d": 41, "Sr 4d": 36, "Pd 4d": 1, "the rest": 22}, "states_at_the_fermi_level_per_eV_per_atom_of_its_element": {"Ba 5d": 0.8, "Sr 4d": 0.69, "Pd 4d": 0.04}}, "ground_state": {"method": "r²SCAN", "program": "our DFT code", "energy_above_hull_meV_per_atom": 29, "magnetic_order": "none"}, "notes_on_the_results": {"notes": ["Within 1.5 eV of the Fermi level the density of states, per eV and atom and averaged over about 0.1 eV, is highest (2.25) at +1.30 eV. Within 1.5 eV of the Fermi level it is lowest (0.19) at −1.05 eV."]}, "run_times": {"this_property": ["Our DFT code, r²SCAN single point with density of states, 2 runs (5 atoms, 6×6×6 k-mesh, 11×11×11 k-mesh for the density of states): 34 to 39 s each on 4 vCPUs (AMD EPYC).", "Of these, the runs added for the analysis of the shells (methods run: r²SCAN) used 2.6 vCPU-minutes.", "Of these, the runs added for the analysis of the Fermi level (methods run: r²SCAN) used 2.3 vCPU-minutes.", "A calculation may also rest on runs that weren't added for it."]}}